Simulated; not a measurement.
{"formula": "SrEr2Se4", "space_group": "Pnma", "property": "orbital make-up of the electronic states", "method": {"name": "r²SCAN+rVV10, with Löwdin's projections of the states", "program": "our DFT code", "known_error": "In our tests on 61 crystals, our DFT code and VASP agreed within 0.05 eV on a centre and 1 point on a share nine times in ten, but another choice of orbitals often changes a share by 10 to 60% of itself, and typically moves a centre by 0.1 eV, or by 0.3 for an early metal's d and 0.7 for a metal's p."}, "notes": ["Our DFT code projects the states on free atoms' orbitals, made orthogonal by Löwdin's method, and our own script averages over energy, so counts and shares are approximate.", "A shell's centre is the mean energy of the middle 80% of its filled states, over all its element's atoms, and its marks are the means around their 10% and 90% points. Its count includes its share of the bonds, so a formally empty shell has one too.", "Energies are from the valence-band top, and states are counted down to −17 eV. A shell may have gaps between its marks, so its centre is a mean and needn't be a level. Weight in a distant band can pull a mark far out, and the centre too.", "The shares of the highest filled and the lowest empty state are means over any states that are degenerate with them. Those within 0.3 eV can differ, since a flatter band nearby can outweigh that state.", "The rest of the states lies in shells that aren't named, such as most elements' outer s, or in no orbital, as between the atoms. Most metals' empty p shells aren't projected on, so their neighbours' counts and shares take in part of that weight.", "The empty d shell of Sr is projected on for the shares, and not for the counts.", "The d shells of Sr and Er are wide enough to take in part of the neighbours' states, so their weight in the filled states can be too high.", "These states are calculated without spin–orbit coupling, which would split Se 4p.", "The remaining notes are on the crystal's structure and ground state.", "Er is calculated as trivalent, with its 4f electrons held in the core, so their moment and levels are left out. Its PAW file is pslibrary's, regenerated with an added f projector that was set by agreement with VASP.", "The gap in r²SCAN+rVV10 is typically 20 to 30% too narrow, by our tests."], "structure": {"cell": {"a": 12.456, "b": 4.083, "c": 14.763}, "sites": [["Sr", "4c", 0.2402, 0.25, 0.1657], ["Er", "4c", 0.0622, 0.25, 0.3895], ["Er", "4c", 0.0829, 0.25, 0.9021], ["Se", "4c", 0.0904, 0.25, 0.5772], ["Se", "4c", 0.2948, 0.25, 0.83], ["Se", "4c", 0.3709, 0.25, 0.5299], ["Se", "4c", 0.4732, 0.25, 0.2843]], "relaxed_in": "r²SCAN+rVV10", "starting_structure": "a calculated one from the Materials Project"}, "values": {"filled_shells": {"Er 5d": {"electrons_per_atom": 1.8, "centre_eV": null, "lower_mark_eV": null, "upper_mark_eV": -1.2}, "Se 4p": {"electrons_per_atom": 4.9, "centre_eV": -2.03, "lower_mark_eV": -3.4, "upper_mark_eV": -0.8}}, "shares_within_0.3_eV_of_the_valence_band_top_percent": {"Se 4p": 94, "Er 5d": 4, "Sr 4d": 1, "the rest": 2}, "shares_within_0.3_eV_of_the_conduction_band_bottom_percent": {"Er 5d": 62, "Sr 4d": 24, "Se 4p": 6, "the rest": 8}, "shares_of_the_highest_filled_state_percent": {"Se 4p": 96, "Er 5d": 2, "the rest": 2}, "shares_of_the_lowest_empty_state_percent": {"Er 5d": 62, "Sr 4d": 26, "Se 4p": 3, "the rest": 9}}, "ground_state": {"method": "r²SCAN+rVV10", "program": "our DFT code", "energy_above_hull_meV_per_atom": 0, "magnetic_order_without_4f_moments": "none"}, "notes_on_the_results": {"notes": ["Part of Er 5d lies far down, among the s bands, which pull its lower mark down to −11.8 eV, and can pull its centre too, which comes out at −3.30 eV, so neither is given as a value."]}, "run_times": {"this_property": ["Our DFT code, r²SCAN+rVV10 single point with density of states, 2 runs (28 atoms, 54 k-points, 280-point k-mesh for the density of states): 2.5 to 2.7 min each on 16 vCPUs (AMD EPYC).", "Of these, the runs added for the analysis of the shells (methods run: r²SCAN+rVV10) used 43 vCPU-minutes.", "Of these, the runs added for the analysis of the band edges (methods run: r²SCAN+rVV10) used 40 vCPU-minutes.", "A calculation may also rest on runs that weren't added for it."]}}